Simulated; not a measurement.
{"formula": "LiCo2O4", "space_group": "P2/m", "property": "band gap and magnetic moments under pressure", "method": {"name": "r²SCAN+U (U = 2.3 eV on Co), from cells of slightly less and more volume with the shape and atoms relaxed, at 0 K", "program": "dft", "known_error": "In our tests of r²SCAN on nine mostly stiff crystals without moments, the gap's dE/d ln V was on average 1.0 eV from the measured one and its dE/dP 7 meV per GPa, though a soft crystal's error per GPa can be many times that, and those tests say nothing of a magnet's slopes."}, "notes": ["The remaining notes are on the crystal's structure and ground state.", "A real form can lie above another if it is made at high pressure or temperature. DFT can also misrank two forms, as r²SCAN puts rutile above anatase, and hcp Co above bcc.", "In our tests on oxides, the gap in r²SCAN with a U missed measured ones by 0.5 eV on average, and was about as often too wide as too narrow.", "r²SCAN+U can choose the wrong magnetic order, or give one to a crystal that really has none."], "values": {"gap_slope_with_pressure_meV_per_GPa": -20.3, "gap_slope_with_log_volume_eV": 1.74, "least_direct_gap_slope_with_log_volume_eV": 1.4, "log_moment_slope_with_log_volume": 1.12, "hydrostatic_bulk_modulus_GPa": 85.7}, "structure": {"cell": {"a": 4.829, "b": 2.809, "c": 5.091, "beta": 109.9}, "sites": [["Li", "1a", 0, 0, 0], ["Co", "1f", 0, 0.5, 0.5], ["Co", "1g", 0.5, 0, 0.5], ["O", "2m", 0.2321, 0, 0.7015], ["O", "2n", 0.2515, 0.5, 0.2922]], "relaxed_in": "r²SCAN+U (U = 2.3 eV on Co)", "starting_structure": "a calculated one from the Materials Project"}, "ground_state": {"method": "r²SCAN+U", "program": "dft", "energy_above_hull_meV_per_atom": 49, "band_gap_eV": 1.41, "magnetic_order": "antiferromagnetic"}, "notes_on_the_results": {"notes": ["With 2% less and more volume (steps of 0.02 in ln V), and the shape and atoms relaxed, in the same magnetic order, the pressure changes by +1.81 and −1.62 GPa, which is a bulk modulus of 85.7 GPa. Each 1% of volume changes a by 0.14%, b by 0.14% and c by 0.72%, and the angles too.", "The r²SCAN+U gap changes by −36 meV when squeezed and by +34 meV when stretched, so dE/d ln V is 1.74 eV and dE/dP is −20.3 meV per GPa.", "The least direct gap changes by −29 meV when squeezed and by +27 meV when stretched, so its dE/d ln V is 1.40 eV and its dE/dP is −16.4 meV per GPa.", "The integral of the spin density's size, which is 0.24 μB per atom, changes by −2.21% when squeezed and by +2.26% when stretched, so d ln m/d ln V is 1.12.", "The remaining notes are on the crystal's structure and ground state.", "Another structure of this formula, one from the Materials Project in space group I4_1/amd, lies 42 meV per atom below the crystal."]}, "run_times": {"this_property": ["r²SCAN+U relaxation in a fixed cell, 7 runs (14 atoms, 336 k-points, spin-polarised): from 19 s (2 steps) to 44 s (3 steps) on 16 vCPUs, summing to 3.8 min.", "r²SCAN+U single point with band energies, 3 runs (14 atoms, 336 k-points, spin-polarised): from 17 s to 21 s (both of those: bands at 62 k-points) on 16 vCPUs (AMD EPYC), summing to 56 s.", "Together these used 76 vCPU-minutes."]}}